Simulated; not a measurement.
{"material": "amorphous Al₀.₉Sr₀.₁O₁.₄₅ on GaN", "family": "amorphous insulators on GaN and silicon carbide", "design": {"channel": "GaN", "host": "Al", "guest": "Sr", "share": 0.1, "nitrogen": 0}, "what": "one cell of amorphous Al₀.₉Sr₀.₁O₁.₄₅", "formula": "Al44Sr5O71", "method": "Quenched from the melt with the learned potential PET-MAD, which also gave the vibrations, and relaxed with its cell in r²SCAN (our DFT code). The gap with vibrations is from one snapshot, so its difference from the gap at rest is noisy. A gap is at Γ. It passes over one filled level for every 20 anions, and up to as many empty ones that are spread over fewer than ten atoms. Our DFT code is version 0.2.0, and VASP is version 6.6.1, in our patched build r10. PET-MAD gives forces in two ways, as the gradient of its energy and by a quicker direct prediction, which needn't agree with it. This cell was quenched with the gradient, and the glasses in the method's own check against measurements with the direct forces. The optical permittivity is from r²SCAN in VASP.", "check_against_measurements": {"summary": "Barriers for holes were compared with 18 photoemission values from three groups, mostly of simple oxides on GaN. A change of insulator within one group's values was 0.63 eV off, against 1.03 eV for predicting no change, but among the metal oxides alone it was hardly better than predicting no change. Barriers for electrons failed the same check (1.6 eV off, no better than no change), and oxynitrides, the interface's own dipole and the other properties are unchecked.", "properties": {"barrier for holes": {"bar": "missed, with an error in a change of 0.63 eV, where 0.5 was allowed and predicting no change gives 1.03", "least_change_taken_as_resolved": "0.65 eV"}}, "failed": {"barrier for electrons": "an error in a change of 1.63 eV, against a bar of 0.50 and 1.60 for predicting no change"}}, "known_limit": "Against 12 measured cases on GaN and SiC, ten of this method's conduction edges were within about 0.8 eV, as often high as low. MgO's was about 3 eV too low, and that of an oxide of Al and Ti 1.5 eV too high. So a change in the barrier for electrons between insulators was no better than predicting none.", "caveats": ["By our own rule, a cell is partly crystallised if its cations' strongest Bragg peak is over half a perfect crystal's. Glassy ones have 0.15 to 0.4 of it, and some lie between.", "The hybrid's gaps of these glasses can miss those of real films by about 2 eV either way. Silica's is 9.9 eV against a measured 8.9 (Afanas'ev and Stesmans, 2000), and MgO's barriers on GaN are 2.3 eV for holes and 0.1 for electrons, against a measured 1.2 and 2.8 (Supardan and colleagues, 2019)."], "quench_ps": 13.8, "partly_crystallised": false, "density_g_cm3": 3.072, "optical_permittivity_zz": 2.651, "gap_ev": {"r2scan": 4.473, "hse06": 5.527, "dielectric_dependent_pbe0": 7.531, "dielectric_dependent_pbe0_with_vibrations": 7.19}, "cations": {"Al": {"anions_around": 4.318, "median_bond_angstrom": 1.791}, "Sr": {"anions_around": 6.6, "median_bond_angstrom": 2.619}}, "largest_force_left_ev_angstrom": 0.052, "structure_from_learned_potential": {"lattice_angstrom": [[11.429, 0.0, 0.0], [0.0, 11.429, 0.0], [0.0, 0.0, 11.429]], "sites_fractional": [["O", 0.3909, 0.0233, 0.5777], ["Al", 0.2594, 0.1503, 0.2409], ["O", 0.7744, 0.3938, 0.0318], ["O", 0.7824, 0.1267, 0.7444], ["Al", 0.9732, 0.7298, 0.0615], ["O", 0.2281, 0.8679, 0.7218], ["Al", 0.5227, 0.793, 0.8571], ["Sr", 0.0203, 0.3537, 0.3155], ["O", 0.8152, 0.479, 0.2472], ["Al", 0.1357, 0.2042, 0.589], ["O", 0.9552, 0.5788, 0.0617], ["O", 0.7836, 0.9788, 0.2238], ["O", 0.5975, 0.7826, 0.5763], ["Sr", 0.5877, 0.2375, 0.649], ["O", 0.5156, 0.0344, 0.1866], ["O", 0.1157, 0.2005, 0.2206], ["O", 0.8987, 0.2213, 0.1437], ["O", 0.5673, 0.1066, 0.8257], ["Al", 0.3114, 0.3392, 0.7115], ["Al", 0.8535, 0.5372, 0.6603], ["O", 0.3219, 0.4669, 0.9861], ["O", 0.4672, 0.4771, 0.5412], ["O", 0.6293, 0.0264, 0.5823], ["O", 0.2937, 0.0811, 0.8006], ["O", 0.6729, 0.1579, 0.0402], ["Al", 0.1088, 0.4329, 0.6435], ["Al", 0.6831, 0.5861, 0.8931], ["O", 0.8487, 0.696, 0.6079], ["Al", 0.5307, 0.1855, 0.1263], ["Al", 0.3675, 0.3741, 0.1124], ["O", 0.8699, 0.498, 0.4823], ["Al", 0.5139, 0.9207, 0.5811], ["O", 0.0048, 0.925, 0.7502], ["Al", 0.6231, 0.7783, 0.415], ["Al", 0.88, 0.8954, 0.8402], ["O", 0.3981, 0.007, 0.9726], ["O", 0.346, 0.6939, 0.6066], ["Al", 0.2426, 0.0535, 0.9588], ["O", 0.0215, 0.1852, 0.6995], ["Al", 0.3121, 0.4058, 0.3359], ["O", 0.1448, 0.0493, 0.5748], ["O", 0.3262, 0.0534, 0.35], ["O", 0.9981, 0.0028, 0.1002], ["Al", 0.363, 0.1568, 0.4681], ["O", 0.4565, 0.405, 0.2775], ["Al", 0.2921, 0.7264, 0.7425], ["O", 0.6602, 0.3867, 0.4569], ["Al", 0.0627, 0.2385, 0.8388], ["O", 0.4808, 0.8993, 0.753], ["Al", 0.5927, 0.7099, 0.1125], ["Al", 0.1079, 0.8313, 0.8303], ["O", 0.2585, 0.4726, 0.6459], ["O", 0.8828, 0.0375, 0.5751], ["O", 0.5125, 0.8933, 0.4148], ["O", 0.7622, 0.8563, 0.4234], ["Al", 0.1286, 0.9171, 0.0957], ["Al", 0.8124, 0.376, 0.8751], ["O", 0.3889, 0.8487, 0.1977], ["O", 0.3701, 0.2175, 0.154], ["O", 0.4008, 0.6967, 0.8595], ["O", 0.6575, 0.621, 0.414], ["O", 0.7697, 0.8711, 0.7334], ["Al", 0.7926, 0.8258, 0.2622], ["Al", 0.5598, 0.3211, 0.3517], ["O", 0.5041, 0.3194, 0.0385], ["O", 0.7065, 0.6227, 0.0452], ["O", 0.2914, 0.2265, 0.6031], ["Al", 0.5397, 0.3527, 0.895], ["Sr", 0.717, 0.0787, 0.3855], ["O", 0.8204, 0.3473, 0.6596], ["Al", 0.8486, 0.9652, 0.0882], ["Al", 0.4605, 0.9274, 0.0859], ["Al", 0.4411, 0.0319, 0.8271], ["O", 0.0818, 0.334, 0.5296], ["O", 0.6896, 0.5599, 0.6456], ["O", 0.8096, 0.9976, 0.9388], ["O", 0.5555, 0.8301, 0.0082], ["Sr", 0.2811, 0.6565, 0.2189], ["O", 0.1661, 0.6868, 0.8233], ["O", 0.5086, 0.2065, 0.4428], ["Al", 0.8006, 0.5731, 0.3642], ["Al", 0.7567, 0.0001, 0.6561], ["O", 0.8549, 0.8085, 0.1176], ["Al", 0.7045, 0.1302, 0.8874], ["Al", 0.7557, 0.265, 0.1205], ["O", 0.0022, 0.5182, 0.6979], ["O", 0.8558, 0.2286, 0.4728], ["O", 0.6806, 0.2969, 0.8519], ["Al", 0.3394, 0.5582, 0.5445], ["O", 0.2773, 0.2603, 0.3771], ["O", 0.1678, 0.9176, 0.9453], ["O", 0.106, 0.7711, 0.1316], ["O", 0.6417, 0.2516, 0.2356], ["O", 0.2455, 0.4314, 0.199], ["O", 0.5515, 0.5076, 0.8969], ["O", 0.6445, 0.7682, 0.2459], ["O", 0.9519, 0.323, 0.8917], ["Al", 0.8898, 0.7738, 0.4787], ["Al", 0.0162, 0.9594, 0.5973], ["Al", 0.6063, 0.5237, 0.5234], ["Al", 0.818, 0.5237, 0.1018], ["O", 0.9671, 0.7913, 0.9166], ["O", 0.4423, 0.3228, 0.7804], ["O", 0.2751, 0.5377, 0.4068], ["O", 0.1193, 0.163, 0.962], ["O", 0.8079, 0.524, 0.83], ["O", 0.463, 0.6303, 0.0971], ["O", 0.8787, 0.7025, 0.3367], ["Al", 0.0321, 0.1554, 0.1033], ["Al", 0.4237, 0.5754, 0.9589], ["O", 0.6465, 0.7131, 0.8173], ["O", 0.0148, 0.8492, 0.4981], ["Al", 0.265, 0.0032, 0.6649], ["Al", 0.8803, 0.194, 0.6344], ["Al", 0.7067, 0.7273, 0.6709], ["Al", 0.804, 0.3642, 0.507], ["Sr", 0.0985, 0.511, 0.9107], ["Al", 0.4316, 0.9553, 0.3006], ["O", 0.1664, 0.3364, 0.7753], ["O", 0.2295, 0.0307, 0.1246]]}, "structure_after_r2scan": {"lattice_angstrom": [[11.403, 0.169, -0.177], [0.169, 11.764, 0.14], [-0.177, 0.14, 11.132]], "sites_fractional": [["O", 0.3898, 0.0264, 0.5774], ["Al", 0.2588, 0.1544, 0.2336], ["O", 0.7764, 0.395, 0.0313], ["O", 0.7799, 0.1219, 0.745], ["Al", 0.9777, 0.7284, 0.0703], ["O", 0.2274, 0.8672, 0.7189], ["Al", 0.5237, 0.7921, 0.8552], ["Sr", 0.0314, 0.3619, 0.299], ["O", 0.8245, 0.4836, 0.2544], ["Al", 0.1317, 0.202, 0.5871], ["O", 0.9601, 0.5808, 0.0691], ["O", 0.7839, 0.9733, 0.2269], ["O", 0.5953, 0.7857, 0.5798], ["Sr", 0.588, 0.2346, 0.6472], ["O", 0.5167, 0.0356, 0.1897], ["O", 0.1132, 0.2012, 0.2154], ["O", 0.8929, 0.2123, 0.141], ["O", 0.5664, 0.1045, 0.8228], ["Al", 0.3092, 0.3345, 0.7087], ["Al", 0.856, 0.5468, 0.6631], ["O", 0.3283, 0.4724, 0.979], ["O", 0.4657, 0.4861, 0.5409], ["O", 0.6278, 0.0266, 0.5773], ["O", 0.2896, 0.0757, 0.7972], ["O", 0.6697, 0.1568, 0.0426], ["Al", 0.1043, 0.4269, 0.6389], ["Al", 0.6864, 0.5813, 0.8911], ["O", 0.8517, 0.6985, 0.6182], ["Al", 0.5291, 0.1846, 0.1252], ["Al", 0.3681, 0.3741, 0.1071], ["O", 0.8625, 0.4991, 0.4977], ["Al", 0.5151, 0.9251, 0.5804], ["O", 0.0046, 0.9271, 0.7538], ["Al", 0.6214, 0.7809, 0.4164], ["Al", 0.8819, 0.8956, 0.8446], ["O", 0.4016, 0.0088, 0.9737], ["O", 0.3278, 0.6865, 0.5993], ["Al", 0.2435, 0.0485, 0.9595], ["O", 0.0214, 0.1825, 0.7001], ["Al", 0.3067, 0.4059, 0.3273], ["O", 0.1397, 0.051, 0.5699], ["O", 0.3271, 0.0618, 0.3496], ["O", 0.0011, 0.0, 0.1065], ["Al", 0.3622, 0.1626, 0.4665], ["O", 0.4505, 0.4049, 0.2679], ["Al", 0.2871, 0.7254, 0.7381], ["O", 0.6562, 0.3942, 0.46], ["Al", 0.0643, 0.2388, 0.8396], ["O", 0.4828, 0.9024, 0.7528], ["Al", 0.5984, 0.708, 0.1111], ["Al", 0.111, 0.8317, 0.835], ["O", 0.2531, 0.464, 0.6379], ["O", 0.8803, 0.0376, 0.5732], ["O", 0.5088, 0.894, 0.4149], ["O", 0.7607, 0.8533, 0.4289], ["Al", 0.1343, 0.9165, 0.103], ["Al", 0.8155, 0.3704, 0.8568], ["O", 0.3908, 0.8534, 0.1962], ["O", 0.368, 0.2184, 0.145], ["O", 0.4058, 0.6973, 0.8523], ["O", 0.6552, 0.6253, 0.4143], ["O", 0.7705, 0.8716, 0.735], ["Al", 0.7922, 0.8248, 0.2663], ["Al", 0.5595, 0.3261, 0.3508], ["O", 0.5063, 0.3204, 0.038], ["O", 0.7107, 0.6201, 0.0463], ["O", 0.2875, 0.2247, 0.601], ["Al", 0.5429, 0.3556, 0.8931], ["Sr", 0.7175, 0.0808, 0.3806], ["O", 0.8207, 0.3405, 0.6761], ["Al", 0.8532, 0.9621, 0.0938], ["Al", 0.4704, 0.9272, 0.0875], ["Al", 0.4417, 0.0322, 0.8246], ["O", 0.0731, 0.3308, 0.5252], ["O", 0.6903, 0.568, 0.6492], ["O", 0.8097, 0.996, 0.9416], ["O", 0.5587, 0.8291, 0.0081], ["Sr", 0.2894, 0.6603, 0.2135], ["O", 0.1677, 0.6896, 0.8274], ["O", 0.5057, 0.215, 0.4421], ["Al", 0.8005, 0.5763, 0.3696], ["Al", 0.7564, 0.9993, 0.6551], ["O", 0.8595, 0.8085, 0.1228], ["Al", 0.703, 0.1274, 0.8896], ["Al", 0.7515, 0.2659, 0.1163], ["O", 0.005, 0.515, 0.6997], ["O", 0.8381, 0.2307, 0.4828], ["O", 0.6814, 0.293, 0.853], ["Al", 0.3302, 0.5546, 0.5404], ["O", 0.2752, 0.2652, 0.3704], ["O", 0.1738, 0.915, 0.9499], ["O", 0.111, 0.7734, 0.1397], ["O", 0.6411, 0.2537, 0.2373], ["O", 0.2367, 0.4268, 0.1849], ["O", 0.556, 0.5059, 0.8917], ["O", 0.6456, 0.7711, 0.245], ["O", 0.9559, 0.3214, 0.8965], ["Al", 0.8919, 0.7743, 0.4868], ["Al", 0.0159, 0.9611, 0.597], ["Al", 0.6039, 0.5292, 0.5256], ["Al", 0.8241, 0.5199, 0.1018], ["O", 0.9725, 0.7918, 0.9219], ["O", 0.4439, 0.3225, 0.7773], ["O", 0.2679, 0.5331, 0.3967], ["O", 0.1177, 0.1538, 0.961], ["O", 0.8141, 0.5214, 0.8319], ["O", 0.4704, 0.6317, 0.0931], ["O", 0.8794, 0.7007, 0.3466], ["Al", 0.0274, 0.1495, 0.1012], ["Al", 0.4294, 0.5757, 0.9535], ["O", 0.6501, 0.713, 0.8223], ["O", 0.0148, 0.849, 0.5043], ["Al", 0.2636, 0.9995, 0.6608], ["Al", 0.8763, 0.1878, 0.6381], ["Al", 0.7083, 0.7309, 0.6758], ["Al", 0.8012, 0.3669, 0.5179], ["Sr", 0.0993, 0.512, 0.9112], ["Al", 0.4254, 0.96, 0.2993], ["O", 0.1662, 0.3314, 0.7739], ["O", 0.231, 0.0302, 0.1283]]}, "run_times": ["r²SCAN and HSE06 on the channel's crystal in our DFT code (4 atoms): 11 s on 16 vCPUs (Intel Xeon).", "melt and quench of the insulator on the channel with PET-MAD, 10 runs (302 atoms): 867 to 3,947 s each on 16 vCPUs (AMD EPYC, Intel Xeon).", "r²SCAN relaxation of the stack in our DFT code, 10 runs (392 atoms): 369 to 1,184 s each on 16 vCPUs (Intel Xeon).", "melt, quench and vibrations of the glass with PET-MAD, on its energy's gradient, 6 runs (120 atoms): 3,683 to 3,813 s each on 4 vCPUs (AMD EPYC).", "r²SCAN relaxation of the glass in our DFT code, 6 runs (120 atoms): 91 to 469 s each on 16 vCPUs (AMD EPYC, Intel Xeon).", "levels of the glass in our DFT code, once with HSE06 and twice with dielectric-dependent PBE0, 6 runs (120 atoms): 153 to 472 s each on 16 vCPUs (AMD EPYC, Intel Xeon)."]}